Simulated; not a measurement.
{"formula": "Hg2CdF8", "space_group": "P-1", "property": "one free layer's structure and bands, and the energy to peel it off the crystal", "method": {"name": "r²SCAN+rVV10, with HSE06 for the gap that is marked so", "program": "dft", "known_error": "Layers with moments or a Hubbard U are all but untested against measurement, and in our tests of r²SCAN+rVV10 on others its exfoliation energies lay within the wide scatter of measurements for three crystals and 35% under the one measurement for a fourth, the gaps of 11 monolayers were on average a fifth narrower than tunnelling spectra give on a substrate (which itself narrows them), and the ionisation energies of three dichalcogenides were within 0.15 eV of the usual values on a substrate, so that with the narrow gaps their affinities came out 0.4 to 0.6 eV too large, while wide-gap BN's ionisation energy was 1.5 eV too small. Those tests were all without HSE06."}, "notes": ["Energies are for each Å² that the layer has in the crystal.", "The gap is called direct or indirect in the zone of the layer's magnetic cell.", "Here k is in the reciprocal vectors of the layer's cell.", "The layer's other figures leave out spin–orbit coupling.", "The free layer keeps the order of spins that it has within the crystal, and no other was tried.", "The shortest contact between the crystal's layers is F–F.", "The layer was relaxed with about 14 Å of vacuum between its images, keeping its symmetry, and wasn't tested for distortions or unstable vibrations.", "The space group and the ground state are the bulk crystal's, as are the sizes of the errors in the later notes, though their warnings about the method hold for the layer too.", "The remaining notes are on the crystal's structure and ground state.", "r²SCAN+rVV10 can choose the wrong magnetic order, or give one to a crystal that really has none."], "caution": "Some of these results are doubtful; see the notes after them.", "values": {"exfoliation_energy_meV_per_Å2": null, "layer_band_gap_eV": null, "layer_spacing_in_the_crystal_Å": 4.8, "shortest_contact_between_layers_Å": 2.63}, "structure": {"free_layer": {"layer_group_in_its_standard_setting": "p-1", "cell": {"a": 6.35, "b": 10.079, "gamma": 97.04}, "columns": ["element", "x", "y", "height_Å", "moment_within_its_sphere_μB"], "atoms": [["Hg", 0.0492, 0.6491, -1.153, -0.32], ["Hg", 0.5492, 0.1491, -1.153, 0.32], ["Hg", 0.4508, 0.8509, 1.153, -0.32], ["Hg", 0.9508, 0.3509, 1.153, 0.32], ["Cd", 0.0, 0.0, 0.0, 0.0], ["Cd", 0.5, 0.5, 0.0, 0.0], ["F", 0.4886, 0.3391, -1.571, 0.16], ["F", 0.9886, 0.8391, -1.571, -0.16], ["F", 0.237, 0.0861, -1.557, 0.17], ["F", 0.737, 0.5861, -1.557, -0.17], ["F", 0.1394, 0.4609, -0.944, -0.16], ["F", 0.6394, 0.9609, -0.944, 0.16], ["F", 0.3733, 0.6962, -0.937, -0.16], ["F", 0.8733, 0.1962, -0.937, 0.16], ["F", 0.1267, 0.8038, 0.937, -0.16], ["F", 0.6267, 0.3038, 0.937, 0.16], ["F", 0.3606, 0.0391, 0.944, -0.16], ["F", 0.8606, 0.5391, 0.944, 0.16], ["F", 0.263, 0.4139, 1.557, 0.17], ["F", 0.763, 0.9139, 1.557, -0.17], ["F", 0.0114, 0.1609, 1.571, 0.16], ["F", 0.5114, 0.6609, 1.571, -0.16]], "relaxed_in": "r²SCAN+rVV10"}, "bulk_crystal": {"cell": {"a": 4.94, "b": 5.889, "c": 5.893, "alpha": 72.22, "beta": 78.49, "gamma": 79.47}, "sites": [["Hg", "2i", 0.2952, 0.3476, 0.3372], ["Cd", "1a", 0, 0, 0], ["F", "2i", 0.242, 0.6364, 0.0336], ["F", "2i", 0.25, 0.054, 0.638], ["F", "2i", 0.2338, 0.5771, 0.5516], ["F", "2i", 0.31, 0.1258, 0.1269]], "relaxed_in": "r²SCAN+rVV10", "starting_structure": "a calculated one from the Alexandria database"}}, "ground_state": {"method": "r²SCAN+rVV10", "program": "dft", "energy_above_hull_meV_per_atom": 55, "magnetic_order": "antiferromagnetic"}, "notes_on_the_results": {"notes": ["As the free layer relaxes it breaks or forms bonds (Cd–F goes from 3.69 to 2.41 Å), so it's no longer the crystal's layer. The state of the free layer is in doubt, since its cell was still changing at our limit on its steps. So the relaxed layer's figures are unreliable, and none is given as a value. Its structure is given as its runs left it.", "The layer changes its shape when it's freed, with atoms moving by up to 1.0 Å.", "The layer's gap comes out indirect, with its valence top at k = (0.5, 0) and its conduction bottom at k = (0, 0.5), but by under 0.1 eV, too little for the method to settle.", "In HSE06, by the DFT code, at the same positions and without spin–orbit coupling, the layer's gap is 2.21 eV. The crystal's gap in HSE06 is 1.83 eV.", "In the DFT code's r²SCAN+rVV10, the layer's gap is 0.89 eV with spin–orbit coupling and 0.93 eV without. The run with the coupling was started with the spins along the layer's normal.", "The cell given is the layer's magnetic one, with 2 times the area of its chemical cell.", "The remaining notes are on the crystal's structure and ground state.", "At its size, the gap in r²SCAN+rVV10 is typically 20 to 40% too narrow, by our tests, and can be under half the real one."]}, "run_times": {"this_property": ["r²SCAN+rVV10 single point, 8 runs (22 atoms, spin-polarised): from 19 s to 55 s (both of those: 144 k-points) on 16 vCPUs (Intel Xeon), summing to 4.2 min.", "r²SCAN+rVV10 relaxation in a fixed cell, 12 runs (22 atoms, 18 k-points, spin-polarised, cell with vacuum): from 38 s (5 steps) to 85 s (6 steps) on 16 vCPUs (Intel Xeon), summing to 11 min.", "r²SCAN+rVV10 single point with band energies, 5 runs (22 atoms, spin-polarised, cell with vacuum): from 43 s (12 k-points, bands at 13 k-points) to 1.9 min (15 k-points, bands at 78 k-points) on 16 vCPUs (Intel Xeon), summing to 6.4 min.", "HSE06 single point with band energies (22 atoms, 6 k-points, bands at 4 k-points, spin-polarised, cell with vacuum): 66 s on 32 vCPUs (Intel Xeon).", "HSE06 single point with band energies (22 atoms, 24 k-points, bands at 4 k-points, spin-polarised): 91 s on 16 vCPUs (Intel Xeon).", "r²SCAN+rVV10+SOC single point with band energies (22 atoms, 12 k-points, bands at 13 k-points, cell with vacuum): 2.0 min on 16 vCPUs (Intel Xeon).", "Together these used 7.3 vCPU-hours."]}}